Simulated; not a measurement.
{"formula": "CuSO4", "space_group": "Pnma", "property": "band gap", "method": {"name": "HSE06, without phonons or spin–orbit coupling", "program": "dft", "known_error": "In our tests on nine magnetic oxides of copper, HSE06's gap was always wider than the measured one, by 1.4 eV on average."}, "notes": ["HSE06's band edges were sought on its k-mesh, at points where the ground state's bands lie at or near their edges, and where its own levels pointed to a narrower gap. So a place that symmetry doesn't fix is usually taken from those bands, and is only rough.", "Excitations within a partly filled d shell can absorb light far below this gap.", "Coordinates of k are in the reciprocal axes of the conventional cell.", "The remaining notes are on the crystal's structure and ground state.", "r²SCAN can choose the wrong magnetic order, or give one to a crystal that really has none."], "structure": {"cell": {"a": 8.385, "b": 6.662, "c": 4.878}, "sites": [["Cu", "4a", 0, 0, 0], ["S", "4c", 0.1837, 0.25, 0.447], ["O", "4c", 0.1305, 0.25, 0.7304], ["O", "4c", 0.3662, 0.25, 0.4332], ["O", "8d", 0.1334, 0.0651, 0.3059]], "relaxed_in": "r²SCAN", "starting_structure": "a measured one from the Crystallography Open Database"}, "values": {"band_gap_eV": 3.82, "gap_type": "indirect", "valence_top_at": "near k = (0, 0, 0.43)", "conduction_bottom_at": "zone-boundary point k = (0, 0.5, 0)", "least_direct_gap_eV": 3.94, "least_direct_gap_at": "zone-boundary point k = (0.5, 0, 0.5)", "sizes_of_the_largest_moments_within_atomic_spheres_μB": {"Cu": 0.8}}, "measured": ["Measured: ordered moment 0.83 μB (for Cu, 4.2 K).", "Measured: ordered moment 0.8 μB (CuSO4 type, for Cu, neutron diffraction).", "Measured: ordered moment 1 μB (powder, for Cu, neutron diffraction)."], "ground_state": {"method": "r²SCAN", "program": "dft", "energy_above_hull_meV_per_atom": 0, "band_gap_eV": 1.15, "magnetic_order": "antiferromagnetic"}, "run_times": {"this_property": ["HSE06 single point with band energies (24 atoms, 32 k-points, bands at 3 k-points, spin-polarised): 6.2 min on 16 vCPUs (AMD EPYC)."]}}